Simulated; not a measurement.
{"what": "the O 1s XPS line, atom by atom", "series": ["the O 1s line in this stack, by the atom's bonds and depth, with typical atoms of the commonest and the most unlike bondings", "the core lines of orthorhombic Hf₀.₅Zr₀.₅O₂ between electrodes, by the electrode", "the O 1s line of O in each bonding at an interface, from that of the orthorhombic Hf₀.₅Zr₀.₅O₂ there, by the stack"], "stack": "orthorhombic Hf₀.₅Zr₀.₅O₂ between W(001) electrodes", "model": "The clean cell has 258 atoms and an area of 133 Å², with sides of 11.4 and 11.7 Å. It repeats the electrode and the oxide with no vacuum, so it's a shorted capacitor with two interfaces, whose outer planes of metal are 18.3 Å apart. The electrode is 6 atomic planes of bcc W(001). It's strained by +3.0% and −1.2% in the plane, to fit the oxide, which has r²SCAN's lattice. The oxide has its exact formula, with no further oxygen for the electrode. Its interior is polarised across the layers, from interface 2 towards interface 1, and its planes of Hf and Zr alternate. From interface 1 to 2, its planes of 10 cations have 10, 20, 20, 20, 20, 18 and 12 O atoms before, between and after them. At interface 2 the electrode has drawn O outwards, so that the oxide's outer layers there are rebuilt and have O vacancies of their own. The learned potential PET-MAD annealed its faces from 2200 K, with springs that kept the electrode whole and the layers from mixing. r²SCAN took the lowest of 3 such stacks, tried 14 local disturbances on it (none of the last round lowered it by over 0.06 eV), and relaxed its atoms and period. It is one model, and a real interface has many structures.", "method": "XPS binding energies by ΔSCF in VASP 6.6.1, with plane waves to 420 eV and PAW potentials, in the meta-GGA r²SCAN, the meta-GGA LAK and the GGA PBEsol, each self-consistent. A binding energy is the total energy with one core electron taken from one atom, less the ground state's, with the atoms held. The valence electrons relax about the hole. The hole is spherical and has no spin, and the other core electrons are frozen, so there are no multiplets, spin–orbit splittings, satellites or widths. The structures were relaxed beforehand in our DFT code's r²SCAN. The runs have the one k-point (¼, ¼, 0), 0.2 eV of Gaussian smearing and no spin. The electron goes to the Fermi level, so the cell stays neutral. The hole's periodic images are removed by this study's own model of a Gaussian charge between grounded plates, with the oxide's calculated optical permittivity. The metal's electrons screen the hole, partly on its own atom, whose gain is counted in the bands within about 1 eV of the Fermi level. Holes are made only in the metal and within about 5.5 Å of it, since in so small a cell a further one and its images can pull the oxide's conduction band down to the Fermi level. The PAW files are Hf_sv_GW, O, W_sv_GW and Zr_sv. Where mixing didn't settle, a run went on by direct minimisation, and any error from FEXCP is that first try's.", "known_errors": "Against measurements, this study's HSE06 values (r²SCAN's at metals) were off on average by 0.32 eV (28.4%) in 55 shifts of atoms at interfaces or defects (with the right sign in 50 of the 51 of 0.3 eV or more), 0.33 eV (12.1%) in 16 shifts between layers (with the right sign in 16 of the 16 of 0.3 eV or more) and 0.42 eV (42% of a typical shift of 1 eV) in 38 lines counted from another element's or from a metal's Fermi level. Our marks are 25% with nine right signs in ten for each of the first two groups, and 0.5 eV for the third. By those, the first misses. Without GeO₂'s values, whose miss led us to change Ge's PAW file, the first group was 0.29 eV (26.6%) off, and the first misses. 49 more measured values have no calculated one. A measured peak's assignment to a bonding is itself often inferred, and some were measured on another shell, as Ga's and Ge's 3d. Of the shifts in the first two groups, O's 12 were 0.50 eV (32.1%) off. As a test of the frozen core, HSE06's shifts between gas molecules were set against all-electron ΔSCF in PySCF: O 1s was, on average over 15 shifts, 0.02 eV (1%) off. The oxide's binding energies include this model's interface dipole, and are probably too high: against 18 measurements, such stacks' barriers for electrons in our DFT code's HSE06 were 0.8 eV off on average (25%) with oxidised interfaces and 1.3 eV (42%) with stoichiometric ones, mostly too low. In r²SCAN, in two stacks on Ru, a 4 × 4 mesh of k-points lowered the metal's line by 0.12 to 0.13 eV, which can be most of a metal atom's shift, and six of the oxide's by up to 0.06 eV (6% of a shift of 1 eV). In four stacks, twice the area moved eight of the oxide's lines by −0.07 to +0.12 eV. It raised most those whose hole draws part of an electron into the oxide, as happens where the barrier is low. ", "conventions": "A shift is positive where the binding energy is higher, and counts from a layer's mean line in the clean stack: O 1s from that of the orthorhombic Hf₀.₅Zr₀.₅O₂. A mean line is that of the layer's regular inner atoms, with their mean initial state and the mean screening of up to three of them. In the oxide they are those 3 to 5.5 Å from the metal, which screens them more than it would a thick film, and so unevenly that this zero is uncertain by a few tenths of an eV. A shift's initial-state part is that of the core's Kohn–Sham level in the ground state, and its final-state part is the rest, which comes from how the hole is screened. Each binding energy is calculated as a difference from the same line in a gas, and put on an absolute scale by the measured O 1s at 539.9 eV in H₂O (as given in Huang, J. Chem. Theory Comput., 20, 7990, 2024). A shift uses no measured value. Bader charges are our DFT code's, in r²SCAN, without the hole. Atoms keep their numbers in the clean stack. A depth counts from the plane that divides two layers, which an interface's own atoms can lie on either side of.", "mean_lines": [{"line": "O 1s", "layer": "orthorhombic Hf₀.₅Zr₀.₅O₂", "inner_atoms": 38, "of_which_a_hole_counts_in_the_mean": 3, "shift_eV": "the zero", "O 1s binding energy from the Fermi level, eV": {"r²SCAN": 531.12, "LAK": 531.06, "PBEsol": 531.21}, "standard_deviation_of_their_initial_state_shifts_in_PBEsol_eV": 0.35, "part of the line that is screening by the other layers, in the continuum model, eV": -0.27}], "atoms_with_a_hole": [{"atom": "O88", "place": "1.5 Å into the orthorhombic Hf₀.₅Zr₀.₅O₂ from the electrode's outer plane at interface 1", "bonds_angstrom": {"Hf98": 2.097, "Hf89": 2.14, "W77": 2.166, "W76": 2.174}, "bader_charge": -1.33, "O 1s shift, eV": {"r²SCAN": 0.06, "LAK": -0.01, "PBEsol": 0.22}, "parts_of_PBEsol's_shift_eV": {"initial_state": 0.7, "final_state": -0.48}, "O 1s binding energy from the Fermi level, eV": {"r²SCAN": 531.18, "LAK": 531.04, "PBEsol": 531.43}, "its_gain_of_electrons_with_the_hole_in_r²SCAN": -0.02}, {"atom": "O84", "place": "2.1 Å into the orthorhombic Hf₀.₅Zr₀.₅O₂ from the electrode's outer plane at interface 1", "bonds_angstrom": {"Hf94": 2.031, "W67": 2.037, "Hf96": 2.082}, "bond_angles_degrees": [102, 112, 141], "bader_charge": -1.33, "O 1s shift, eV": {"r²SCAN": -0.19, "LAK": -0.22, "PBEsol": -0.11}, "parts_of_PBEsol's_shift_eV": {"initial_state": 0.27, "final_state": -0.38}, "O 1s binding energy from the Fermi level, eV": {"r²SCAN": 530.93, "LAK": 530.84, "PBEsol": 531.1}, "its_gain_of_electrons_with_the_hole_in_r²SCAN": 0.0}, {"atom": "O233", "place": "4.4 Å into the orthorhombic Hf₀.₅Zr₀.₅O₂ from the electrode's outer plane at interface 2", "bonds_angstrom": {"Hf214": 2.03, "Zr241": 2.071, "Hf213": 2.286}, "bond_angles_degrees": [101, 105, 112], "bader_charge": -1.34, "O 1s shift, eV": {"r²SCAN": -0.3, "LAK": -0.29, "PBEsol": -0.3}, "parts_of_PBEsol's_shift_eV": {"initial_state": -0.25, "final_state": -0.05}, "O 1s binding energy from the Fermi level, eV": {"r²SCAN": 530.82, "LAK": 530.77, "PBEsol": 530.91}, "its_gain_of_electrons_with_the_hole_in_r²SCAN": 0.0}, {"atom": "O221", "place": "4.4 Å into the orthorhombic Hf₀.₅Zr₀.₅O₂ from the electrode's outer plane at interface 2", "bonds_angstrom": {"Zr242": 2.095, "Zr247": 2.129, "Hf210": 2.153, "Hf209": 2.346}, "bader_charge": -1.39, "O 1s shift, eV": {"r²SCAN": 0.54, "LAK": 0.54, "PBEsol": 0.48}, "parts_of_PBEsol's_shift_eV": {"initial_state": 0.36, "final_state": 0.12}, "O 1s binding energy from the Fermi level, eV": {"r²SCAN": 531.66, "LAK": 531.59, "PBEsol": 531.69}, "its_gain_of_electrons_with_the_hole_in_r²SCAN": 0.0}, {"atom": "O227", "place": "4.3 Å into the orthorhombic Hf₀.₅Zr₀.₅O₂ from the electrode's outer plane at interface 2", "bonds_angstrom": {"Zr243": 2.106, "Hf217": 2.206, "Zr248": 2.248, "Hf215": 2.341}, "bader_charge": -1.39, "O 1s shift, eV": {"r²SCAN": 0.03, "LAK": 0.04, "PBEsol": 0.01}, "parts_of_PBEsol's_shift_eV": {"initial_state": -0.01, "final_state": 0.02}, "O 1s binding energy from the Fermi level, eV": {"r²SCAN": 531.16, "LAK": 531.09, "PBEsol": 531.22}, "its_gain_of_electrons_with_the_hole_in_r²SCAN": 0.0}, {"atom": "O235", "place": "4.1 Å into the orthorhombic Hf₀.₅Zr₀.₅O₂ from the electrode's outer plane at interface 2", "bonds_angstrom": {"Hf216": 1.94, "Zr245": 2.112}, "bond_angles_degrees": [152], "bader_charge": -1.29, "O 1s shift, eV": {"r²SCAN": -1.27, "LAK": -1.25, "PBEsol": -1.22}, "parts_of_PBEsol's_shift_eV": {"initial_state": -0.96, "final_state": -0.26}, "O 1s binding energy from the Fermi level, eV": {"r²SCAN": 529.85, "LAK": 529.8, "PBEsol": 529.99}, "its_gain_of_electrons_with_the_hole_in_r²SCAN": -0.02}, {"atom": "O229", "place": "3.9 Å into the orthorhombic Hf₀.₅Zr₀.₅O₂ from the electrode's outer plane at interface 2", "bonds_angstrom": {"Hf210": 2.102, "Zr241": 2.122, "Zr240": 2.173}, "bond_angles_degrees": [105, 120, 132], "bader_charge": -1.34, "O 1s shift, eV": {"r²SCAN": -0.5, "LAK": -0.52, "PBEsol": -0.45}, "parts_of_PBEsol's_shift_eV": {"initial_state": -0.32, "final_state": -0.13}, "O 1s binding energy from the Fermi level, eV": {"r²SCAN": 530.62, "LAK": 530.53, "PBEsol": 530.76}, "its_gain_of_electrons_with_the_hole_in_r²SCAN": 0.0}, {"atom": "O254", "place": "1.9 Å into the orthorhombic Hf₀.₅Zr₀.₅O₂ from the electrode's outer plane at interface 2", "bonds_angstrom": {"W5": 1.996, "Zr241": 2.12, "Zr244": 2.429, "Zr240": 2.442}, "bader_charge": -1.35, "O 1s shift, eV": {"r²SCAN": -0.37, "LAK": -0.43, "PBEsol": -0.25}, "parts_of_PBEsol's_shift_eV": {"initial_state": 0.45, "final_state": -0.7}, "O 1s binding energy from the Fermi level, eV": {"r²SCAN": 530.76, "LAK": 530.63, "PBEsol": 530.96}, "its_gain_of_electrons_with_the_hole_in_r²SCAN": -0.01}, {"atom": "O231", "place": "1.9 Å into the orthorhombic Hf₀.₅Zr₀.₅O₂ from the electrode's outer plane at interface 2", "bonds_angstrom": {"W8": 1.961, "Zr243": 2.071, "Zr244": 2.144}, "bond_angles_degrees": [98, 107, 153], "bader_charge": -1.3, "O 1s shift, eV": {"r²SCAN": -0.43, "LAK": -0.45, "PBEsol": -0.33}, "parts_of_PBEsol's_shift_eV": {"initial_state": 0.13, "final_state": -0.46}, "O 1s binding energy from the Fermi level, eV": {"r²SCAN": 530.69, "LAK": 530.6, "PBEsol": 530.88}, "its_gain_of_electrons_with_the_hole_in_r²SCAN": -0.02}, {"atom": "O250", "place": "1.7 Å into the orthorhombic Hf₀.₅Zr₀.₅O₂ from the electrode's outer plane at interface 2", "bonds_angstrom": {"Zr242": 1.896, "W11": 1.914}, "bond_angles_degrees": [142], "bader_charge": -1.25, "O 1s shift, eV": {"r²SCAN": -0.3, "LAK": -0.25, "PBEsol": -0.27}, "parts_of_PBEsol's_shift_eV": {"initial_state": 0.22, "final_state": -0.49}, "O 1s binding energy from the Fermi level, eV": {"r²SCAN": 530.82, "LAK": 530.81, "PBEsol": 530.94}, "its_gain_of_electrons_with_the_hole_in_r²SCAN": -0.01}], "agreement_of_the_functionals_on_those_shifts": {"margin": 0.1, "all methods": {"on_each_atom's_sign": {"agree": 8, "disagree": 0, "too_close_to_tell": 2}, "on_each_pair's_order": {"agree": 34, "disagree": 0, "too_close_to_tell": 11}}, "LAK against r²SCAN": {"on_each_atom's_sign": {"agree": 8, "disagree": 0, "too_close_to_tell": 2}, "on_each_pair's_order": {"agree": 36, "disagree": 0, "too_close_to_tell": 9}, "mean_difference": -0.011, "mean_absolute_difference_as_percent_of_the_mean_size": 7.3, "mean_absolute_difference_in_changes_between_atoms_as_percent_of_their_mean_size": 8.5}, "PBEsol against r²SCAN": {"on_each_atom's_sign": {"agree": 8, "disagree": 0, "too_close_to_tell": 2}, "on_each_pair's_order": {"agree": 37, "disagree": 0, "too_close_to_tell": 8}, "mean_difference": 0.051, "mean_absolute_difference_as_percent_of_the_mean_size": 16.8, "mean_absolute_difference_in_changes_between_atoms_as_percent_of_their_mean_size": 15.7}}, "PBEsol's initial-state shifts of all the O atoms, with no hole": [{"layer": "orthorhombic Hf₀.₅Zr₀.₅O₂", "bonded_to": "three Hf and one W", "atoms": 2, "mean_eV": 0.48, "range_eV": [0.48, 0.48]}, {"layer": "orthorhombic Hf₀.₅Zr₀.₅O₂", "bonded_to": "two Hf and one W", "atoms": 5, "mean_eV": 0.16, "range_eV": [0.09, 0.27]}, {"layer": "orthorhombic Hf₀.₅Zr₀.₅O₂", "bonded_to": "two Hf and two W", "atoms": 3, "mean_eV": 0.74, "range_eV": [0.7, 0.83]}, {"layer": "orthorhombic Hf₀.₅Zr₀.₅O₂", "bonded_to": "two Hf and one Zr", "atoms": 22, "mean_eV": -0.32, "range_eV": [-0.54, -0.05]}, {"layer": "orthorhombic Hf₀.₅Zr₀.₅O₂", "bonded_to": "two Hf and two Zr", "atoms": 52, "mean_eV": 0.16, "range_eV": [-0.24, 0.76]}, {"layer": "orthorhombic Hf₀.₅Zr₀.₅O₂", "bonded_to": "one Hf and one Zr", "atoms": 1, "mean_eV": -0.96}, {"layer": "orthorhombic Hf₀.₅Zr₀.₅O₂", "bonded_to": "two Zr and one Hf", "atoms": 23, "mean_eV": -0.25, "range_eV": [-0.44, 0.14]}, {"layer": "orthorhombic Hf₀.₅Zr₀.₅O₂", "bonded_to": "one W and one Zr", "atoms": 1, "mean_eV": 0.22}, {"layer": "orthorhombic Hf₀.₅Zr₀.₅O₂", "bonded_to": "two Zr and one W", "atoms": 10, "mean_eV": 0.1, "range_eV": [-0.04, 0.35]}, {"layer": "orthorhombic Hf₀.₅Zr₀.₅O₂", "bonded_to": "three Zr and one W", "atoms": 1, "mean_eV": 0.45}], "median minutes for one hole on 32 CPUs, with each functional starting from the last one's orbitals": {"PBEsol": 13.7, "r²SCAN": 8.5, "LAK": 12.2}, "run_times": ["single points of the ground state in VASP, in PBEsol, then r²SCAN, then LAK (258 atoms): 1,682 s on 32 vCPUs (AMD EPYC).", "single points with a core hole in VASP, in PBEsol, then r²SCAN, then LAK, 10 runs (258 atoms): 1,561 to 4,068 s each on 32 vCPUs (AMD EPYC, Intel Xeon)."]}